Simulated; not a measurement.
{"formula": "CrMoSe4", "space_group": "P-6m2", "property": "Bader charges", "method": {"name": "r²SCAN+rVV10, with Bader's analysis of the density", "program": "our DFT code", "known_error": "In our tests on over 100 crystals, our DFT code's and VASP's mean charges of an element differed by 0.01 e in the median, and by about 0.3 e at most, in perchlorates, where our DFT code's match a calculation with all the electrons."}, "notes": ["A Bader charge is not an oxidation state: in a salt it's usually smaller, and in an alloy it also counts how the atoms share the space.", "Our own script averages the atoms' charges, and gives any maximum of the density on a bond between two like atoms of a non-metal or metalloid to those atoms.", "Electrons between the atoms, as in an electride, count as an atom's unless the density has a maximum there.", "The remaining notes are on the crystal's structure and ground state.", "r²SCAN+rVV10 can give a metal moments that are too large, or that the real one lacks, and can choose the wrong order."], "caution": "The crystal's structure or ground state is in some doubt; see the notes after the results.", "structure": {"cell": {"a": 3.309, "c": 13.032}, "sites": [["Cr", "1a", 0, 0, 0], ["Mo", "1b", 0, 0, 0.5], ["Se", "2h", "1/3", "2/3", 0.1202], ["Se", "2i", "2/3", "1/3", 0.373]], "relaxed_in": "r²SCAN+rVV10", "starting_structure": "a calculated one, made by putting other elements into a structure from the Materials Project or the Crystallography Open Database and relaxing it with the learned potential PET-OMat"}, "values": {"mean_charges_e": {"Cr": 1.14, "Mo": 1.06, "Se": -0.55}, "mean_basin_volumes_Å3": {"Cr": 10.2, "Mo": 13.8, "Se": 24.9}}, "ground_state": {"method": "r²SCAN+rVV10", "program": "our DFT code", "energy_above_hull_meV_per_atom": 79, "magnetic_order": "antiferromagnetic"}, "notes_on_the_results": {"notes": ["The remaining notes are on the crystal's structure and ground state.", "The crystal's relaxation moved far from the starting structure.", "The crystal's relaxation began in space group Amm2 with 6 atoms in the primitive cell, and ended within 0.03 Å of the higher symmetry of space group P-6m2.", "The ground state's bands, in r²SCAN+rVV10, touch or overlap only slightly, and that functional can close a real gap."]}, "run_times": {"this_property": ["Our DFT code, r²SCAN+rVV10 single point with Bader charges (24 atoms, 180 k-points, spin-polarised): 93 s on 16 vCPUs (AMD EPYC)."]}}